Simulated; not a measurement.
{"formula": "Sr2Zn(SeO3)3", "space_group": "P-1", "property": "orbital make-up of the electronic states", "method": {"name": "r²SCAN, with Löwdin's projections of the states", "program": "our DFT code", "known_error": "In our tests on 61 crystals, our DFT code and VASP agreed within 0.05 eV on a centre and 1 point on a share nine times in ten, but another choice of orbitals often changes a share by 10 to 60% of itself, and typically moves a centre by 0.1 eV, or by 0.3 for an early metal's d and 0.7 for a metal's p."}, "notes": ["Our DFT code projects the states on free atoms' orbitals, made orthogonal by Löwdin's method, and our own script averages over energy, so counts and shares are approximate.", "A shell's centre is the mean energy of the middle 80% of its filled states, over all its element's atoms, and its marks are the means around their 10% and 90% points. Its count includes its share of the bonds, so a formally empty shell has one too.", "What a shell has below the lowest energy that is counted, as in the 2s bands of N, O and F, is left out, so its count can be short.", "In our tests against measurement (in arXiv:1505.05245 and arXiv:2007.11150), r²SCAN put the d states of Zn and Cd 1.6 to 3.2 eV too high.", "Energies are from the valence-band top, and states are counted down to −12 eV, or −17 for Zn 3d. A shell may have gaps between its marks, so its centre is a mean and needn't be a level. Weight in a distant band can pull a mark far out, and the centre too.", "The shares of the highest filled and the lowest empty state are means over any states that are degenerate with them. Those within 0.3 eV can differ, since a flatter band nearby can outweigh that state.", "The rest of the states lies in shells that aren't named, such as most elements' outer s, or in no orbital, as between the atoms. Most metals' empty p shells aren't projected on, so their neighbours' counts and shares take in part of that weight.", "The empty d shell of Sr is projected on for the shares, and not for the counts.", "The d shell of Sr is wide enough to take in part of the neighbours' states, so its weight in the filled states can be too high.", "These states are calculated without spin–orbit coupling, which would split Se 4p.", "The remaining notes are on the crystal's structure and ground state.", "The gap in r²SCAN is typically 20 to 30% too narrow, by our tests."], "structure": {"cell": {"a": 7.362, "b": 7.619, "c": 8.743, "alpha": 103.23, "beta": 105.37, "gamma": 95.38}, "sites": [["Sr", "2i", 0.1243, 0.4828, 0.306], ["Sr", "2i", 0.2541, 0.9128, 0.11], ["Zn", "2i", 0.4107, 0.6599, 0.7464], ["Se", "2i", 0.1366, 0.9155, 0.7042], ["Se", "2i", 0.2635, 0.3626, 0.912], ["Se", "2i", 0.4038, 0.2108, 0.5443], ["O", "2i", 0.0093, 0.1245, 0.1811], ["O", "2i", 0.0244, 0.2984, 0.8547], ["O", "2i", 0.1321, 0.6973, 0.5955], ["O", "2i", 0.2734, 0.5902, 0.9135], ["O", "2i", 0.3236, 0.3597, 0.1136], ["O", "2i", 0.3327, 0.4205, 0.5698], ["O", "2i", 0.3538, 0.9448, 0.8482], ["O", "2i", 0.3731, 0.748, 0.3275], ["O", "2i", 0.4365, 0.1824, 0.356]], "relaxed_in": "r²SCAN", "starting_structure": "a guess, made by putting other elements into another crystal's structure, and relaxing or resizing it with learned potentials"}, "values": {"filled_shells": {"Zn 3d": {"electrons_per_atom": 9.9, "centre_eV": -4.26, "lower_mark_eV": -5.6, "upper_mark_eV": -2.5}, "Se 4p": {"electrons_per_atom": 2.1, "centre_eV": -4.78, "lower_mark_eV": -6.5, "upper_mark_eV": -1.2}, "O 2p": {"electrons_per_atom": 5.0, "centre_eV": -2.57, "lower_mark_eV": -6.0, "upper_mark_eV": -0.7}}, "shares_within_0.3_eV_of_the_valence_band_top_percent": {"O 2p": 71, "Se 4p": 11, "Zn 3d": 6, "Sr 4d": 2, "the rest": 11}, "shares_within_0.3_eV_of_the_conduction_band_bottom_percent": {"Se 4p": 46, "O 2p": 27, "Sr 4d": 5, "the rest": 22}, "shares_of_the_highest_filled_state_percent": {"O 2p": 70, "Se 4p": 11, "Zn 3d": 7, "Sr 4d": 2, "the rest": 11}, "shares_of_the_lowest_empty_state_percent": {"Se 4p": 45, "O 2p": 26, "Sr 4d": 4, "the rest": 24}}, "ground_state": {"method": "r²SCAN", "program": "our DFT code", "energy_above_hull_meV_per_atom": 0, "magnetic_order": "none"}, "run_times": {"this_property": ["Our DFT code, r²SCAN single point with density of states, 2 runs (30 atoms, 48 k-points, 448-point k-mesh for the density of states): 2.1 to 2.3 min each on 16 vCPUs (AMD EPYC).", "Of these, the runs added for the analysis of the shells (methods run: r²SCAN) used 34 vCPU-minutes.", "Of these, the runs added for the analysis of the band edges (methods run: r²SCAN) used 37 vCPU-minutes.", "A calculation may also rest on runs that weren't added for it."]}}